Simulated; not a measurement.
{"formula": "Sr4MnFe3O12", "space_group": "Im-3m", "property": "magnetic moments under pressure", "method": {"name": "r²SCAN+U (U = 1.7 eV on Mn and 2.5 eV on Fe), from cells of slightly less and more volume with the shape and atoms relaxed, at 0 K", "program": "dft", "known_error": "In our tests of r²SCAN on three strongly magnetic metals, the net moment's fall with pressure was within 12% of the measured one in two of them, but three times too small in YFe₂, and in 29 crystals whose d ln m/d ln V was 1 or more, another meta-GGA found no magnetic order in half, and typically differed by a factor of two in the rest."}, "notes": ["The remaining notes are on the crystal's structure and ground state.", "r²SCAN+U can choose the wrong magnetic order, or give one to a crystal that really has none."], "caution": "The crystal's structure or ground state is in some doubt; see the notes after the results.", "structure": {"cell": {"a": 7.687}, "sites": [["Sr", "8c", 0.25, 0.25, 0.25], ["Mn", "2a", 0, 0, 0], ["Fe", "6b", 0, 0.5, 0.5], ["O", "12d", 0.25, 0, 0.5], ["O", "12e", 0.2494, 0, 0]], "relaxed_in": "r²SCAN+U (U = 1.7 eV on Mn and 2.5 eV on Fe)", "starting_structure": "a calculated one from the Alexandria database"}, "values": {"log_moment_slope_with_log_volume": 0.49, "hydrostatic_bulk_modulus_GPa": 157}, "ground_state": {"method": "r²SCAN+U", "program": "dft", "energy_above_hull_meV_per_atom": 13, "magnetic_order": "ferromagnetic"}, "notes_on_the_results": {"notes": ["With 2% less and more volume (steps of 0.02 in ln V), and the shape and atoms relaxed, in the same magnetic order, the pressure changes by +3.37 and −2.91 GPa, which is a bulk modulus of 157 GPa.", "The integral of the spin density's size, which is 0.82 μB per atom, changes by −0.81% when squeezed and by +1.14% when stretched, so d ln m/d ln V is 0.49. The net moment changes by −0.048 and +0.208 μB per formula unit.", "The remaining notes are on the crystal's structure and ground state.", "The crystal comes out as a metal with its U, which suits insulators: a U favours moments, and an order of charges or orbitals that would open a gap can be missed."]}, "run_times": {"this_property": ["r²SCAN+U relaxation in a fixed cell, 3 runs (20 atoms, 8×8×8 k-mesh, spin-polarised, 3 steps): 20 to 24 s each on 16 vCPUs (AMD EPYC), summing to 66 s."]}}